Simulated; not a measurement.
{"formula": "BaBS3", "space_group": "P1", "property": "spin–orbit splittings at the band edges", "method": {"name": "r²SCAN with spin–orbit coupling", "program": "dft", "known_error": "In our tests on 11 semiconductors with no atom heavier than tellurium, r²SCAN's split-off energies were typically 5% under the measured ones (in Carrier and Wei, arXiv:cond-mat/0403409), while its gaps are usually too narrow, and its spin splittings have had only one test against measurement (Sakano et al., arXiv:1205.3005)."}, "notes": ["The bands, and so the gap, were made self-consistent with spin–orbit coupling, with no atom moved.", "Coordinates of k are in the reciprocal axes of the conventional cell.", "The remaining notes are on the crystal's structure and ground state.", "The gap in r²SCAN+rVV10 is typically 20 to 30% too narrow, by our tests."], "caution": "The crystal's structure or ground state is in some doubt; see the notes after the results.", "structure": {"cell": {"a": 6.174, "b": 6.401, "c": 7.58, "alpha": 88.75, "beta": 77.74, "gamma": 59.67}, "sites": [["Ba", "1a", 0, 0, 0], ["Ba", "1a", 0.0525, 0.5237, 0.549], ["B", "1a", 0.4355, 0.2077, 0.843], ["B", "1a", 0.5421, 0.7387, 0.2769], ["S", "1a", -0.0173, 0.0693, 0.573], ["S", "1a", 0.112, 0.4404, 0.9519], ["S", "1a", 0.4647, 0.5396, 0.2138], ["S", "1a", 0.5771, 0.8927, 0.8614], ["S", "1a", 0.608, 0.3392, 0.6987], ["S", "1a", 0.6141, 0.9341, 0.3537]], "relaxed_in": "r²SCAN+rVV10", "starting_structure": "a calculated one from the Alexandria database"}, "values": {"r²SCAN_gap_without_the_coupling_eV": 2.63, "r²SCAN_gap_with_the_coupling_eV": 2.63, "valence_top_at": "zone-boundary point k = (0, 0.5, 0)", "conduction_bottom_at": "zone-boundary point k = (0.5, 0, 0)", "valence_spin_splitting_meV": 0, "valence_spin_splitting_coefficient_α_eV_Å": "under 0.05", "conduction_spin_splitting_meV": 0, "conduction_spin_splitting_coefficient_α_eV_Å": "under 0.05"}, "ground_state": {"method": "r²SCAN+rVV10", "program": "dft", "energy_above_hull_meV_per_atom": 97, "magnetic_order": "none"}, "notes_on_the_results": {"notes": ["Without the coupling, neither edge is a threefold level that lies clear of the other bands, so no split-off energy is given.", "Spins at the valence edge: the band's two branches lie within 1 meV of each other. Near the zone-boundary point k = (0, 0.5, 0) they have no splitting that is linear in k, or one with a coefficient under 0.05 eV Å. The fit gives about 0.036, which is too small to be resolved here.", "Spins at the conduction edge: the band's two branches lie within 1 meV of each other. Near the zone-boundary point k = (0.5, 0, 0) they have no splitting that is linear in k, or one with a coefficient under 0.05 eV Å. The fit gives about 0.026, which is too small to be resolved here.", "The remaining notes are on the crystal's structure and ground state.", "The crystal's relaxation moved far from the starting structure.", "Another structure of this formula, one from Alexandria in space group P1 too but with its atoms arranged differently, lies 42 meV per atom below the crystal."]}, "run_times": {"this_property": ["r²SCAN single point (10 atoms, 48 k-points): 10 s on 4 vCPUs (AMD EPYC).", "r²SCAN single point (10 atoms, 168 k-points): 10 s on 16 vCPUs (AMD EPYC).", "r²SCAN single point with band energies (10 atoms, 48 k-points, bands at 181 k-points): 10 s on 16 vCPUs (AMD EPYC).", "r²SCAN single point with band energies, 2 runs (10 atoms, 48 k-points): 12 s (bands at 15 k-points) and 23 s (bands at 45 k-points) on 4 vCPUs (AMD EPYC).", "r²SCAN+SOC single point with band energies (10 atoms, 48 k-points, with a search for the band edges over many further k-points): 28 s on 16 vCPUs (AMD EPYC).", "Together these used 16 vCPU-minutes."]}}